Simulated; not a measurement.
{"formula": "GeO2", "space_group": "P3_121", "property": "relaxed structure and ground state", "method": {"name": "RPBE", "program": "dft", "in_general": "The crystal is relaxed with density functional theory in a plane-wave PAW code, using RPBE, a GGA functional, with spin. DFT starts from a learned potential's guess (PET-MAD or PET-OMat) where that lies near the starting structure, and from the starting structure too where the guess goes far. A few collinear magnetic orders are tried wherever a moment survives, and the relaxation keeps the starting symmetry unless such an order lowers it. All this is at 0 K, for perfectly ordered crystals, without zero-point energy, spin–orbit coupling, a Hubbard U or long-range dispersion forces."}, "structure": {"cell": {"a": 5.191, "c": 5.839}, "sites": [["Ge", "3a", 0.4608, 0, "1/3"], ["O", "6c", 0.1097, 0.7097, 0.4296]], "relaxed_in": "RPBE", "starting_structure": "a measured one from the Crystallography Open Database", "before_relaxation": {"space_group": "P3_121", "cell": {"a": 4.989, "c": 5.653}, "sites": [["Ge", "3a", 0.4512, 0, "1/3"], ["O", "6c", 0.0952, 0.6978, 0.4238]]}}, "values": {"volume_Å3_per_atom": 15.14, "density_g_per_cm3": 3.83, "formation_energy_eV_per_atom": -1.467, "band_gap_eV": 3.17, "least_direct_gap_eV": 3.26, "magnetic_order": "none"}, "measured": ["Measured at 298 K: a = 4.989 Å and c = 5.653 Å (Lignie et al., Journal of Applied Crystallography, 2012; COD 2300365). The relaxed volume is 11.8% larger. In the measured cell, the relaxed fractional coordinates put every atom within 0.08 Å of its measured place."], "notes_on_the_results": {"notes": ["Relaxed GeO₂: space group P3_121, 9 atoms in the primitive cell, 15.14 Å³ per atom, 3.83 g/cm³", "Neighbours: Ge has 4 O at 1.78 Å [GeO₄ tetrahedron, angles 106 to 112°]. O has 2 Ge at 1.78 Å (133° apart). The shortest Ge–Ge distance is 3.26 Å.", "Formation energy: −1.467 eV per atom, from Ge (space group Fd-3m) and O₂ molecules.", "Magnetism: no moments survive from a start with parallel spins.", "Band gap (RPBE): 3.17 eV, indirect, from K to Γ. The least direct gap is 3.26 eV, at Γ."]}, "run_times": {"this_calculation": ["RPBE single point, 2 runs (9 atoms): 5 s (100 k-points, spin-polarised) and 6 s (7×7×7 k-mesh) on 4 vCPUs (AMD EPYC).", "RPBE relaxation (9 atoms, 100 k-points, 7 steps): 8 s on 4 vCPUs (AMD EPYC).", "RPBE single point with band energies, 2 runs (9 atoms, 100 k-points): 5 s (bands at 16 k-points) and 8 s (bands at 79 k-points) on 4 vCPUs (AMD EPYC).", "Together these used 2.1 vCPU-minutes."]}}